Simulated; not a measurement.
{"formula": "MnFeP2", "space_group": "P2_1/m", "property": "magnetocrystalline anisotropy and orbital moments", "method": {"name": "r²SCAN with spin–orbit coupling, in the projected form, by second variation, summed by tetrahedra, without the spins' canting", "program": "dft", "known_error": "On 20 ferromagnetic metals in our tests, given their measured structures and orders, it had the measured easy direction for 16 and the anisotropy constant within a factor of two for 10, but another order can reverse its sign. r²SCAN has no unique form for spins that can tilt. On 60 random magnets with small cells, in the DFT code but with smearing, older PAW data and coarser k-meshes, the spin–orbit part in its multicollinear form, which we trust less, differed from the projected form's by a median of 21%, and had the other sign for 6."}, "notes": ["The anisotropy is for 0 K, and includes the dipolar energy. We haven't tested the orbital moments against measurements.", "An element's sites are numbered as they come in the structure.", "The remaining notes are on the crystal's structure and ground state.", "r²SCAN puts the magnetic metals Cr, Fe and Co too low in energy beside many of their compounds, so one that has been made can seem unstable, most of all where that element is among its competing phases.", "r²SCAN can give a metal moments that are too large, or that the real one lacks, and can choose the wrong order."], "caution": "The crystal's structure or ground state is in some doubt; see the notes after the results.", "structure": {"cell": {"a": 5.193, "b": 3.145, "c": 5.798, "beta": 90.3}, "sites": [["Mn", "2e", 0.0032, 0.25, 0.1955], ["Fe", "2e", 0.5053, 0.25, 0.2989], ["P", "2e", 0.1944, 0.25, 0.5683], ["P", "2e", 0.6844, 0.25, 0.9288]], "relaxed_in": "r²SCAN", "starting_structure": "a calculated one from the Open Quantum Materials Database"}, "values": {"anisotropy_constant_MJ_per_m3": 0.14, "anisotropy_energy_meV_per_magnetic_atom": 0.02, "easy_axis": "b", "hard_axis": "[1 0 0.59]", "direction_is_clear_of_the_k_point_error": true, "orbital_moments_μB": {"spins along b": {"Mn": 0.02, "Fe": 0.021}, "spins along [−0.73 0 1]": {"Mn": 0.024, "Fe": 0.023}}}, "ground_state": {"method": "r²SCAN", "program": "dft", "energy_above_hull_meV_per_atom": 18, "magnetic_order": "antiferromagnetic"}, "notes_on_the_results": {"notes": ["In the calculated order, spins are opposed in half of the Fe–Mn pairs at 2.66 Å and in none of the Mn–Mn pairs at 2.76 Å. The real crystal's pattern can be another.", "Spin–orbit coupling is added to the collinear state by second variation. In r²SCAN the spin moments within atomic spheres are Mn ±2.17, Fe ±1.15, P2 ±0.06 μB. The magnetic atoms are taken to be those of Mn and Fe.", "The easiest direction is b. Spins along [−0.73 0 1] cost 0.0203 meV per magnetic atom more, and along [1 0 0.59], the hardest, 0.1034. The barrier between the first two is K = 0.137 MJ/m³, to within about 0.011 from the k-points and how they are summed.", "In meV per magnetic atom, the energy along [−0.73 0 1] less that along b is made of +0.0146 from spin–orbit coupling in second variation with smearing, −0.0009 from removing the smearing and +0.0065 from the dipolar fields between the atoms (without a sample's shape). Half the change in each element's spin–orbit energy is Mn +0.0285, Fe −0.0137, P −0.0003. That splits what two elements cause together equally between them, and would add up to the first part if second order were exact.", "Orbital moments are means over a site's atoms, projected on orthogonalised (Löwdin) atomic orbitals, in second variation, and positive where parallel to the atom's spin.", "The dipolar part is summed over the spin density of the run without spin–orbit coupling. It leaves out each atom's field on itself, taking an atom to be all the points that lie nearest to it. With touching spheres as the atoms, it would be +0.0079 meV per magnetic atom, in place of +0.0065.", "In its projected form, r²SCAN sees the spin density only along the direction that is being tested, so a tilt of the spins away from that direction has no exchange field. Symmetry lets the spins cant when they lie along some of these directions. The projected form leaves out the energy of that canting, which can exceed the whole anisotropy, and reverse its sign.", "The finest k-mesh has 1,728 points. The directions' energies are summed on it by tetrahedra, which have no smearing but converge more slowly with the k-mesh. The density, the spin and orbital moments and the elements' shares have a Gaussian smearing of 0.1 eV. The PAW data and the cutoff, of 561 eV, are the defaults of the DFT code.", "The remaining notes are on the crystal's structure and ground state.", "Another structure of this formula, one from the Materials Project in space group Pmc2_1, lies 14 meV per atom below the crystal."]}, "run_times": {"this_property": ["r²SCAN single point (16 atoms, 216 k-points, spin-polarised): 24 s on 8 vCPUs (Intel Xeon).", "NumPy and SciPy, dipolar sum over the spin density: 5 s on 8 vCPUs (Intel Xeon).", "r²SCAN single point with force-theorem magnetic anisotropy, continued from the converged state (16 atoms, 216 k-points, 1,728-point k-mesh for the non-self-consistent bands, spin-polarised): 6.1 min on 8 vCPUs (Intel Xeon).", "Together these used 52 vCPU-minutes."]}}